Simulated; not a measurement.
{"formula": "C7H13N3O3", "space_group": "P2_1", "property": "effective masses", "method": {"name": "r²SCAN+rVV10 without spin–orbit coupling or phonons, as the bare bands' conductivity masses, averaged over each edge's carriers at 300 K", "program": "The DFT code and BoltzTraP2 26.3.1"}, "notes": ["A carrier's mass is the harmonic mean over directions.", "The distance to the next band is the least at one k-point, among the states within 0.1 eV of the edge.", "A density-of-states mass gives the effective density of states at 300 K, and can lie under the conductivity mass where a band isn't parabolic.", "Values are capped at 50 mₑ. A heavier mass is only rough, and the interpolation's noise can make it far too light.", "Coordinates of k are in the reciprocal axes of the conventional cell.", "The remaining notes are on the crystal's structure and ground state.", "In a crystal of molecules, the gap in r²SCAN+rVV10 was typically 35 to 45% narrower than by G₀W₀ in our tests."], "structure": {"cell": {"a": 7.976, "b": 6.527, "c": 8.411, "beta": 97.59}, "sites": [["C", "2a", 0.0519, 0, 0.2853], ["C", "2a", 0.0646, 0.5355, 0.4623], ["C", "2a", 0.137, 0.4557, 0.9672], ["C", "2a", 0.1748, 0.9467, 0.0428], ["C", "2a", 0.2548, 0.491, 0.7142], ["C", "2a", 0.2751, 0.4655, 0.88], ["C", "2a", 0.4424, 0.9949, 0.704], ["H", "2a", 0.0623, 0.0927, 0.5742], ["H", "2a", 0.0794, 0.3893, 0.403], ["H", "2a", 0.1323, 0.911, 0.9179], ["H", "2a", 0.1576, 0.643, 0.4278], ["H", "2a", 0.2466, 0.0892, 0.0516], ["H", "2a", 0.2538, 0.8238, 0.0992], ["H", "2a", 0.3187, 0.3633, 0.2463], ["H", "2a", 0.3375, -0.0103, 0.6071], ["H", "2a", 0.3897, 0.3868, 0.4432], ["H", "2a", 0.3991, 0.9516, 0.8167], ["H", "2a", 0.4018, 0.4535, 0.9431], ["H", "2a", 0.5056, 0.6495, 0.2865], ["H", "2a", 0.5296, 0.7015, 0.6632], ["O", "2a", 0.1461, 0.4362, 0.1162], ["O", "2a", 0.1963, 0.0161, 0.3568], ["O", "2a", 0.374, 0.4983, 0.6292], ["N", "2a", 0.0244, 0.9677, 0.1225], ["N", "2a", 0.0892, 0.5117, 0.6362], ["N", "2a", 0.4252, 0.35, 0.3322]], "relaxed_in": "r²SCAN+rVV10", "starting_structure": "a measured one from the Crystallography Open Database"}, "values": {"electron_mass_mₑ": 19, "electron_masses_by_direction_mₑ": {"along b": 10, "at 9° from [10−1]": 20, "at 12° from [101]": "over 50"}, "electron_density_of_states_mass_mₑ": 15, "effective_density_of_conduction_states_at_300_K_per_cm3": 1.5e+21, "conduction_bottom_at": "zone-boundary point k = (0.5, 0, −0.5)", "distance_to_the_next_conduction_band_eV": 0.0, "hole_mass_mₑ": 28, "hole_masses_by_direction_mₑ": {"along b": 11, "at 8° from a": "over 50", "at 8° from the normal to the ab plane": "over 50"}, "hole_density_of_states_mass_mₑ": 15, "effective_density_of_valence_states_at_300_K_per_cm3": 1.5e+21, "valence_top_at": "zone-boundary point k = (0, 0, 0.5)", "distance_to_the_next_valence_band_eV": 0.0}, "ground_state": {"method": "r²SCAN+rVV10", "program": "dft", "energy_above_hull_meV_per_atom": 120, "magnetic_order": "none"}, "notes_on_the_results": {"notes": ["The conduction band comes within 0.02 eV of its bottom at a point near k = (0.13, 0, 0.2) too.", "Electrons, whose edge lies at the zone-boundary point k = (0.5, 0, −0.5): 9.99 mₑ along b, 20.1 at 9° from [10−1] and 190 at 12° from [101], with a harmonic mean of 19.3. Their band comes within 0.02 eV of that edge at a point near k = (0.13, 0, 0.2), where the gap counts as direct. Their density-of-states mass, with all bands and valleys, is 15.4 mₑ. At the edge's own wavevector, the next band lies 0.25 eV higher. Among the states within 0.1 eV of the edge, that vertical distance falls to zero.", "The valence band comes within 0.02 eV of its top at a point near k = (0.13, 0, 0.2) too.", "Holes, whose edge lies at the zone-boundary point k = (0, 0, 0.5): 10.8 mₑ along b, 90 at 8° from a and 210 at 8° from the normal to the ab plane, with a harmonic mean of 27.7. Their band comes within 0.02 eV of that edge at a point near k = (0.13, 0, 0.2), where the gap counts as direct. Their density-of-states mass, with all bands and valleys, is 15.1 mₑ. At the edge's own wavevector, the next band lies 0.21 eV lower. Among the states within 0.1 eV of the edge, that vertical distance falls to zero.", "The remaining notes are on the crystal's structure and ground state.", "Its volume ends 7% smaller and its cell's b ends 6% shorter than in the measured structure from which it began. The calculation leaves out thermal and zero-point expansion."], "on_the_method": {"known_error": "We have no test on crystals of molecules or on bands as narrow as its electrons' and holes', whose masses depend strongly on the functional, and whose real carriers often hop as small polarons."}}, "run_times": {"this_property": ["r²SCAN+rVV10 single point with band energies, 6 runs (52 atoms, 24 k-points): from 8 s (bands at 2 k-points) to 84 s (bands at 320 k-points) on 16 vCPUs, summing to 3.6 min.", "BoltzTraP2, band interpolation and Boltzmann transport (52 atoms, 6 bands, 212 irreducible k-points): 5 s on 4 vCPUs (AMD EPYC).", "Together these used 59 vCPU-minutes."]}}